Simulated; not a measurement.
{"formula": "TiRh4Zn2Sn", "space_group": "P4/mmm", "property": "electric field gradients and quadrupole couplings", "method": {"name": "r²SCAN", "program": "dft", "known_error": "In our tests on 74 crystals, 83 quadrupole couplings of various elements lay typically 10% from the measured ones, and within 25% four times in five, though small ones can be far off."}, "notes": ["The gradients are for atoms at rest. Vzz is the tensor's principal value of largest size. A coupling is the size of eQVzz/h, for the isotope's tabulated quadrupole moment Q (Stone, IAEA, INDC(NDS)-0833, 2021). A site's number counts its element's sites in the structure's order.", "Spin–orbit coupling is left out, which can move the gradients at and beside Sn. In our tests it moved some heavy elements' by next to nothing, and Bi's in Bi₂Se₃ by over half."], "caution": "Some of these results are doubtful; see the notes after them.", "structure": {"cell": {"a": 4.294, "c": 6.235}, "sites": [["Ti", "1a", 0, 0, 0], ["Rh", "4i", 0, 0.5, 0.2451], ["Zn", "1b", 0, 0, 0.5], ["Zn", "1c", 0.5, 0.5, 0], ["Sn", "1d", 0.5, 0.5, 0.5]], "relaxed_in": "r²SCAN", "starting_structure": "a calculated one from the Open Quantum Materials Database"}, "values": {"sites": {"Ti": {"Vzz_1e21_V_per_m2": 0.27, "asymmetry": 0.0, "isotope": "49Ti", "quadrupole_coupling_size_MHz": 1.63, "highest_NQR_line_MHz": 0.348}, "Rh": {"Vzz_1e21_V_per_m2": -2.68, "asymmetry": 0.8}, "Zn1": {"Vzz_1e21_V_per_m2": -1.73, "asymmetry": 0.0, "Vzz_axis": "along c", "isotope": "67Zn", "quadrupole_coupling_size_MHz": 5.1, "highest_NQR_line_MHz": 1.53}, "Zn2": {"Vzz_1e21_V_per_m2": 2.05, "asymmetry": 0.0, "Vzz_axis": "along c", "isotope": "67Zn", "quadrupole_coupling_size_MHz": 6.06, "highest_NQR_line_MHz": 1.82}, "Sn": {"Vzz_1e21_V_per_m2": -0.85, "asymmetry": 0.0}}}, "ground_state": {"method": "r²SCAN", "program": "dft", "energy_above_hull_meV_per_atom": 3, "magnetic_order": "none"}, "notes_on_the_results": {"notes": ["At Ti, Rh and Sn, a coarser mesh of k-points may change the gradient by up to a quarter, or by 0.04 × 10²¹ V/m² where it is small."]}, "run_times": {"this_property": ["r²SCAN single point with electric field gradients (8 atoms, 3,528 k-points): 19 s on 16 vCPUs (AMD EPYC).", "r²SCAN single point with electric field gradients (8 atoms, 1,620 k-points): 33 s on 4 vCPUs (AMD EPYC).", "Together these used 7.3 vCPU-minutes."]}}